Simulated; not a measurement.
{"formula": "CuSCN", "space_group": "R3m", "property": "point defect", "of": {"defect": "Cu vacancy"}, "method": {"name": "r²SCAN supercell at one k-point, searched from several starting structures in PBEsol, corrected for its size, and set against HSE06's band edges", "program": "VASP 6.6.1, with our DFT code for the band edges and the permittivity, and pydefect 0.10.1 for the correction", "known_error": "This sort of defect wasn't checked systematically, but donors' levels deeper than 0.1 eV were 0.4 eV from measured ones on average, and anion vacancies' 0.6 eV; formation energies were 0.5 eV off for Schottky and Frenkel pairs, nearly all in halides, and a like calculation of neutral oxygen vacancies was 0.8 eV off."}, "notes": ["Charges from +1 to −1 were calculated, in a supercell of 48 atoms whose images lie 9.6 Å apart. There, at one mean-value k-point, away from Γ, VASP relaxed four defect structures with PBEsol, and then, with r²SCAN, the best at each charge that the defect held. A relaxation stops, often at its first step in the second functional, once it is predicted to gain under 4 meV more in the first or 8 meV in the second, and that gain is counted. One that runs out of steps may have up to 50 meV left. The size correction (after Kumagai and Oba) uses a static permittivity of 4.8 to 6.4 by axis.", "The remaining notes are on the crystal's structure and ground state.", "r²SCAN puts Cu's and Ag's filled d levels too high, so such a compound's gap is typically 0.6 to 1.1 eV too narrow, and can close."], "caution": "Some of these results are doubtful; see the notes after them.", "values": {"host_band_gap_eV": 3.42, "stable_charges": [0, -1], "further_charges_may_be_stable": true, "transition_levels": [{"charges": "0/-1", "above_valence_band_eV": null, "below_conduction_band_eV": null}], "formation_energy_with_fermi_level_at_valence_band_top_eV": {"0": null, "-1": 0.79}, "formation_energy_with_fermi_level_in_mid_gap_eV": -0.93, "growth_for_these_energies": {"chemical_potentials_from_elements_at_0_K_eV": {"Cu": -0.58}, "in_equilibrium_with": ["the phases into which the crystal would decompose, in its place", "elemental S", "solid CuS from our own calculations"]}, "opposite_growth": {"chemical_potentials_from_elements_at_0_K_eV": {"Cu": -0.17}, "in_equilibrium_with": ["the phases into which the crystal would decompose, in its place", "solid CuS from our own calculations", "solid Cu₃S₂ (structure by analogy)"], "adds_to_formation_energy_eV": 0.42}}, "structure": {"cell": {"a": 3.788, "c": 16.377}, "sites": [["Cu", "3a", 0, 0, 0], ["C", "3a", 0, 0, 0.1862], ["N", "3a", 0, 0, 0.115], ["S", "3a", 0, 0, 0.2876]], "relaxed_in": "r²SCAN", "starting_structure": "a calculated one from the Materials Project"}, "ground_state": {"method": "r²SCAN", "program": "our DFT code", "energy_above_hull_meV_per_atom": 286, "magnetic_order": "none"}, "notes_on_the_results": {"notes": ["Aligned by the mean electrostatic potential, HSE06's valence-band top lies 0.64 eV below r²SCAN's, and its conduction-band bottom 0.37 eV above r²SCAN's, whose gap is 2.41 eV with the supercell's settings. Unless it is said below, a deep level stays put while those edges move, so its depth changes by that edge's shift.", "The level (0/−1) isn't settled: at a charge of 0, no state was found that holds its hole, but with a calculated band mass of 0.97 free-electron masses that would be bound too tightly for a hydrogen-like model. It isn't known whether the defect can turn positive.", "At a charge of −1, its nearest N (at first 1.88 Å away) moves about 0.05 Å outwards.", "By these energies the crystal can't form from N₂ at 1000 K and 1 bar (−1.03 eV for N), so, of the growths that its competing phases allow, the one that needs the least of that gas is taken, whether or not it is the best. These energies put the crystal 282 meV per atom above its competing phases of other formulas, so it is taken as level with them, which narrows the chemical potentials' range or fixes them.", "These further numbers aren't settled. With a calculated band mass of 0.97 free-electron masses, a hydrogen-like model would bind the hole at a charge of 0 by roughly 0.47 eV, though it doesn't hold for so tight an orbit.", "These numbers aren't settled, and are only for information. With the Fermi level at the valence-band top, the formation energy came out at 0.54 eV or less at a charge of 0. A bound isn't a run's energy, but that of the next charge with a weakly bound carrier added.", "With the Fermi level less than 2.64 eV below the conduction-band bottom its energy is below zero, so it would form until it had pushed the Fermi level back. No growth is in equilibrium with so unstable a crystal. Its own atoms' chemical potentials are on average 0.28 eV higher than those that are used, and one element's may be many times that, which would shift the formation energies, but not the levels.", "HSE06 often makes so wide a gap too narrow, by a few tenths of an eV or, in the widest, by over 2 eV, so levels may lie further from one edge or both than is given, and one just inside the true gap may be missed. The edges' error also passes into the formation energies of charged states, and of those with a shallow or localised carrier."]}, "run_times": {"this_property": ["Our DFT code, r²SCAN single point (4 atoms, 196 k-points): 5 s on 4 vCPUs (Intel Xeon Platinum 8259CL).", "Our DFT code, HSE06 single point with band energies (4 atoms, 196 k-points, bands at 1 k-point): 9 s on 16 vCPUs (AMD EPYC).", "Our DFT code, r²SCAN single point with band energies (4 atoms, 320 k-points, bands at 4 k-points): 3 s on 4 vCPUs (Intel Xeon 6975P-C).", "Our DFT code, r²SCAN DFPT Γ-point phonons, permittivity and Born charges with their ground state (4 atoms, 196 k-points, further k-points of its own for the field's response): 38 s on 4 vCPUs (Intel Xeon Platinum 8259CL).", "pydefect, finite-size charge corrections, 3 runs: 2 to 3 s each on 4 vCPUs, summing to 8 s.", "Its runs, timed or not, include those on the perfect crystal, and any on an element, but not those behind its hull of competing phases."]}}